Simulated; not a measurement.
{"formula": "Cs3GaTe3", "space_group": "C2/m", "property": "relaxed structure and formation energy", "method": {"name": "r²SCAN+rVV10", "program": "dft"}, "notes": ["A learned potential took the relaxation's first steps, and DFT finished it. No distortion of lower symmetry was looked for, except any that an order of spins or orbitals brings, so the crystal may be unstable against one.", "The values with spin–orbit coupling rest on a further run, with no atom moved. All the others leave it out.", "The hull is built from a list of measured and predicted phases of these elements, in the same method. Most of those were relaxed by a learned potential and then loosely by DFT, which in a few left the potential's cell as it was.", "A label such as Cs1 counts that element's sites, in the structure's order.", "The formation energy is relative to bcc Cs, α-Ga and trigonal Te.", "The gap in r²SCAN+rVV10 is typically 20 to 30% too narrow, by our tests."], "values": {"formation_energy_eV_per_atom": -1.091, "energy_above_hull_meV_per_atom": 15, "cohesive_energy_eV_per_atom": 2.93, "band_gap_eV": 1.91, "gap_is_direct": false, "least_direct_gap_eV": 1.99, "density_g_per_cm3": 4.39, "volume_Å3_per_atom": 45.96, "magnetic_order": "none", "formation_energy_with_spin_orbit_eV_per_atom": -1.087, "band_gap_with_spin_orbit_eV": 1.82, "least_direct_gap_with_spin_orbit_eV": 1.91, "dimensions_of_bonding": 3, "is_polar": false, "nearest_neighbours_Å": {"Ga–Te": 2.6, "Cs–Te": 3.7}, "neighbours": {"Cs1": "6 Te (2 at 3.70, 2 at 3.89 and 2 at 3.95 Å)", "Cs2": "6 Te (2 at 3.72, 2 at 3.97 and 2 at 4.16 Å) and 2 Ga at 4.13 Å", "Cs3": "5 Te (1 at 3.73, 2 at 3.82 and 2 at 3.89 Å) and 1 Cs at 3.87 Å", "Ga": "4 Te (2 at 2.60 and 2 at 2.71 Å) [GaTe₄ tetrahedron, angles 92 to 114°]", "Te1": "2 Ga at 2.71 Å (88° apart) and 5 Cs (1 at 3.73, 2 at 3.95 and 2 at 4.16 Å)", "Te2": "1 Ga at 2.60 Å and 6 Cs at 3.70 to 3.97 Å"}, "shortest_distances_of_other_pairs_Å": {"Ga–Ga": 3.78}, "lowest_mixture_of_other_formulas": [{"formula": "Cs4Ga2Te5", "space_group": "P-1", "share_of_atoms": 0.786, "formation_energy_eV_per_atom": -1.016, "structure_is_by_analogy": true}, {"formula": "Cs2Te", "space_group": "Pnma", "share_of_atoms": 0.214, "formation_energy_eV_per_atom": -1.257, "structure_is_from": "the Materials Project"}], "energy_above_that_mixture_meV_per_atom": -23}, "structure": {"cell": {"a": 10.095, "b": 14.409, "c": 9.101, "beta": 103.57}, "sites": [["Cs", "4g", 0, 0.1681, 0], ["Cs", "4h", 0, 0.2552, 0.5], ["Cs", "4i", 0.3908, 0, 0.1488], ["Ga", "4i", 0.1608, 0, 0.656], ["Te", "4i", 0.1089, 0, 0.3504], ["Te", "8j", 0.2137, 0.3527, 0.2187]], "relaxed_in": "r²SCAN+rVV10", "before_relaxation": {"source": "a calculated one, made by putting other elements into a structure from the Materials Project or the Crystallography Open Database and relaxing it with the learned potential PET-OMat", "space_group": "C2/m", "cell": {"a": 10.247, "b": 15.409, "c": 9.122, "beta": 102.86}, "sites": [["Cs", "4g", 0, 0.1778, 0], ["Cs", "4h", 0, 0.2417, 0.5], ["Cs", "4i", 0.3907, 0, 0.1511], ["Ga", "4i", 0.1647, 0, 0.6522], ["Te", "4i", 0.1011, 0, 0.342], ["Te", "8j", 0.2103, 0.3598, 0.224]]}}, "notes_on_the_results": {"notes": ["Through its 4 Te, Ga shares an edge with 1 Ga. That count leaves out Cs.", "The crystal lies 15 meV per atom above another structure of this formula, one built by analogy with a form of Cs₃AlTe₃, in space group P2_1/c. That structure has a formation energy of −1.106 eV per atom and 44.1 Å³ per atom, and is listed with 28 atoms in its primitive cell. On its own mesh of k-points, that structure's gap is 1.9 eV in r²SCAN+rVV10.", "No moments survive from a start with parallel spins.", "The band gap is indirect, from the zone-boundary point k = (0, 1, 0) to the zone-boundary point k = (0, 1, 0.5). The least direct gap lies at a point near k = (0.67, 0, −0.33). Here k is in the reciprocal axes of the conventional cell."], "on_the_method": {"known_error": "On compounds with a large volume per atom in our tests, it missed measured formation enthalpies by 0.06 eV per atom and volumes by 1.7% on average. Its competing phases and elements may have used any of our builds. Put on one zero, their energies agreed within 0.13 meV per atom in nine of ten, but about one magnetic run in fifty ended in another state."}}, "run_times": {"relaxation_and_ground_state": ["The learned potential PET-MAD, first guess at the structure, which DFT may not use (14 atoms): 10 s on 4 vCPUs (AMD EPYC).", "r²SCAN+rVV10 single point (14 atoms, 18 k-points, spin-polarised): 7 s on 16 vCPUs (AMD EPYC).", "r²SCAN+rVV10 single point (14 atoms, 12 k-points): 21 s on 4 vCPUs (Intel Xeon).", "r²SCAN+rVV10 relaxation, 2 runs (14 atoms): 9 s (64 k-points, 2 steps) and 25 s (18 k-points, 7 steps) on 16 vCPUs.", "r²SCAN+rVV10 single point with band energies, 3 runs (14 atoms, 18 k-points): from 7 s (bands at 11 k-points) to 14 s (bands at 44 k-points) on 16 vCPUs (AMD EPYC), summing to 32 s.", "r²SCAN+rVV10+SOC single point with band energies (14 atoms, 12 k-points, bands at 11 k-points): 14 s on 16 vCPUs (AMD EPYC).", "Together these used 25 vCPU-minutes."]}}